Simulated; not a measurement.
{"formula": "NpMo2O6", "space_group": "P4_2/mnm", "property": "relaxed structure and formation energy", "method": {"name": "r²SCAN+U (U = 2.7 eV on Mo)", "program": "dft", "known_error": "On oxides and halides with a U in our tests, it missed measured formation enthalpies by 0.03 eV per atom and volumes by 1% on average."}, "notes": ["A learned potential took the relaxation's first steps, and DFT finished it. No distortion of lower symmetry was looked for, except any that an order of spins or orbitals brings, so the crystal may be unstable against one.", "The values with spin–orbit coupling rest on a further run, with no atom moved and the spins started along c. All the others leave it out. With Pa to Cm we haven't tested the coupling's effect on the formation energy against measurement, and it can differ much between functionals and between programs.", "The hull is built from a list of measured and predicted phases of these elements, in the same method. Most of those were relaxed by a learned potential and then loosely by DFT, which in a few left the potential's cell as it was.", "The energies of the metals with a U, and of O₂, F₂ and Cl₂, each have a shift that is fitted to measured formation enthalpies.", "A label such as O1 counts that element's sites, in the structure's order.", "The formation energy is relative to α-Np, Mo's fitted energy and O₂'s fitted energy.", "Our list of phases has no other structure of this formula, so none was compared.", "A partly filled 5f shell has several states in r²SCAN, and a calculation can end in one that is up to 0.1 eV per atom above the lowest, with another gap and another ranking of the magnetic orders.", "The moments on neptunium are the spins alone, without the orbital moment, which opposes the spin and is usually as large or larger. The real moments on neptunium, and their order, may be quite different, or they may vanish.", "Neptunium has no stable isotope, so this crystal is radioactive.", "r²SCAN+U can choose the wrong magnetic order, or give one to a crystal that really has none."], "caution": "Some of these results are doubtful; see the notes after them.", "structure": {"cell": {"a": 4.835, "c": 9.808}, "sites": [["Np", "2a", 0, 0, 0], ["Mo", "4e", 0, 0, 0.3327], ["O", "4f", 0.3094, 0.3094, 0], ["O", "8j", 0.3051, 0.3051, 0.3323]], "relaxed_in": "r²SCAN+U (U = 2.7 eV on Mo)", "before_relaxation": {"source": "a calculated one from the Alexandria database", "space_group": "P4_2/mnm", "cell": {"a": 4.912, "c": 9.915}, "sites": [["Np", "2a", 0, 0, 0], ["Mo", "4e", 0, 0, 0.333], ["O", "4f", 0.3059, 0.3059, 0], ["O", "8j", 0.3067, 0.3067, 0.3352]]}}, "values": {"formation_energy_eV_per_atom": -2.552, "energy_above_hull_meV_per_atom": 78, "band_gap_eV": 0.24, "gap_is_direct": false, "least_direct_gap_eV": 0.28, "density_g_per_cm3": 7.6, "volume_Å3_per_atom": 12.74, "magnetic_order": "ferromagnetic", "kind_of_order_is_decided_in_this_method": true, "net_moment_μB_per_formula_unit": 7.0, "formation_energy_with_spin_orbit_eV_per_atom": -2.574, "band_gap_with_spin_orbit_eV": 0.19, "dimensions_of_bonding": 3, "is_polar": false, "nearest_neighbours_Å": {"Mo–O": 2.09, "Np–O": 2.12}, "neighbours": {"Np": "6 O at 2.12 Å [NpO₆ octahedron, angles 78 to 102°]", "Mo": "6 O (4 at 2.09 and 2 at 2.10 Å) [MoO₆ octahedron, angles 77 to 102°]", "O1": "2 Mo at 2.09 Å and 1 Np at 2.12 Å", "O2": "2 Mo at 2.09 and 2.10 Å and 1 Np at 2.12 Å"}, "shortest_distances_of_other_pairs_Å": {"Np–Mo": 3.26, "Mo–Mo": 3.28}, "lowest_mixture_of_other_formulas": [{"formula": "MoO2", "space_group": "P4_2/mnm", "share_of_atoms": 0.667, "formation_energy_eV_per_atom": -2.052, "structure_is_from": "the Materials Project"}, {"formula": "NpO2", "space_group": "Fm-3m", "share_of_atoms": 0.333, "formation_energy_eV_per_atom": -3.787, "structure_is_from": "the Materials Project"}], "energy_above_that_mixture_meV_per_atom": 78}, "notes_on_the_results": {"notes": ["Through its 6 O, Np shares edges with 2 Mo, and corners with 8 Mo. Through its 6 O, Mo shares edges with 1 Np and 1 Mo, and corners with 4 Np and 4 Mo (Mo–O–Mo 130°).", "Occupations of the d shells' natural orbitals, out of 1 for each spin, with U = 2.7 eV on Mo: Mo, majority 0.93, 0.92, 0.91, 0.32, 0.31 and minority 0.26 × 2, 0.11, 0.10, 0.09.", "The electrons with a U may settle in several states, and this is the lowest that a search found in this cell.", "The band gap is indirect, from X to M. Both edges of the gap belong to the majority spin. The least direct gap within one spin lies at a point near k = (0.28, 0.28, 0.01). r²SCAN puts the filled 5f levels of neptunium too high and the empty ones too low, so the real gap may be much wider than r²SCAN's, as it was by 1.5 to 2 eV in our tests of three dioxides. Here k is in the reciprocal axes of the conventional cell.", "A U works against bonds between atoms of Mo or W, and favours moments in their place. In our tests the U stretched the Mo–Mo pairs of four halides 0.6 to 0.7 Å beyond their measured lengths, which r²SCAN alone missed by 0.2 to 0.3. It stretched two other crystals' by 0.2, and left several as they were. In this crystal, atoms of Mo or W have moments, and their polyhedra share edges or faces. Not all such neighbours really bond. But if these do, their moments, their couplings and the gap may be false, and a form with shorter bonds may be more stable. An oxide may also seem much more stable than it is: of 36 with such moments, the U lowered the energy above the hull in 28, and by over 100 meV per atom in 11.", "Spin–orbit coupling changes the gap by at most a third, and on average narrows the direct gaps by under a third of the least one, so the bands are taken not to be inverted by it."]}, "run_times": {"relaxation_and_ground_state": ["The learned potential PET-OMat, first guess at the structure, which DFT may not use (18 atoms): 9 s on 4 vCPUs (Intel Xeon).", "r²SCAN+U single point, 14 runs (18 atoms): from 33 s (72 k-points, light settings) to 99 s (72 k-points, spin-polarised, light settings) on 4 vCPUs (Intel Xeon), summing to 14 min.", "r²SCAN+U single point, 29 runs (spin-polarised): from 26 s (36 atoms, 36 k-points, light settings) to 11 min (72 atoms, 32 k-points, light settings) on 16 vCPUs, summing to 54 min.", "r²SCAN+U search for the lowest filling of the orbitals, 2 runs (18 atoms, 18 k-points, spin-polarised, light settings): 49 to 84 s each on 4 vCPUs (Intel Xeon).", "r²SCAN+U relaxation, 5 runs: from 30 s (18 atoms, 192 k-points, 2 steps) to 3.6 min (18 atoms, 72 k-points, spin-polarised, 9 steps) on 16 vCPUs (Intel Xeon), summing to 11 min.", "r²SCAN+U relaxation (18 atoms, 72 k-points, 8 steps): 2.9 min on 4 vCPUs (Intel Xeon).", "r²SCAN+U single point with band energies, 4 runs (18 atoms, spin-polarised): from 19 s (75 k-points, bands at 19 k-points) to 54 s (192 k-points, bands at 80 k-points) on 16 vCPUs (Intel Xeon), summing to 2.6 min.", "r²SCAN+U+SOC single point with band energies, 2 runs (18 atoms, 75 k-points): 2.6 min (bands at 19 k-points) and 4.7 min (with a search for the band edges over many further k-points) on 16 vCPUs.", "Together these used 21 vCPU-hours."]}}